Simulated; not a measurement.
{"material": "amorphous Al₀.₈Ge₀.₂O₁.₁₆N₀.₂₉ on GaN", "family": "amorphous insulators on GaN and silicon carbide", "design": {"channel": "GaN", "host": "Al", "guest": "Ge", "share": 0.2, "nitrogen": 0.2}, "what": "one cell of amorphous Al₀.₈Ge₀.₂O₁.₁₆N₀.₂₉", "formula": "Al41Ge10N15O59", "method": "Quenched from the melt with the learned potential PET-MAD, which also gave the vibrations, and relaxed with its cell in r²SCAN (our DFT code). The gap with vibrations is from one snapshot, so its difference from the gap at rest is noisy. A gap is at Γ. It passes over one filled level for every 20 anions, and up to as many empty ones that are spread over fewer than ten atoms. The optical permittivity is from r²SCAN in VASP.", "check_against_measurements": {"summary": "Barriers for holes were compared with 18 photoemission values from three groups, mostly of simple oxides on GaN. A change of insulator within one group's values was 0.63 eV off, against 1.03 eV for predicting no change, but among the metal oxides alone it was hardly better than predicting no change. Barriers for electrons failed the same check (1.6 eV off, no better than no change), and oxynitrides, the interface's own dipole and the other properties are unchecked.", "properties": {"barrier for holes": {"bar": "missed, with an error in a change of 0.63 eV, where 0.5 was allowed and predicting no change gives 1.03", "least_change_taken_as_resolved": "0.65 eV"}}, "failed": {"barrier for electrons": "an error in a change of 1.63 eV, against a bar of 0.50 and 1.60 for predicting no change"}}, "known_limit": "Against 12 measured cases on GaN and SiC, ten of this method's conduction edges were within about 0.8 eV, as often high as low. MgO's was about 3 eV too low, and that of an oxide of Al and Ti 1.5 eV too high. So a change in the barrier for electrons between insulators was no better than predicting none.", "caveats": ["By our own rule, a cell is partly crystallised if its cations' strongest Bragg peak is over half a perfect crystal's. Glassy ones have 0.15 to 0.4 of it, and some lie between.", "The hybrid's gaps of these glasses can miss those of real films by about 2 eV either way. Silica's is 9.9 eV against a measured 8.9 (Afanas'ev and Stesmans, 2000), and MgO's barriers on GaN are 2.3 eV for holes and 0.1 for electrons, against a measured 1.2 and 2.8 (Supardan and colleagues, 2019)."], "quench_ps": 13.8, "partly_crystallised": false, "gap_ev": {"r2scan": 2.954, "hse06": 3.939, "dielectric_dependent_pbe0": 5.606, "dielectric_dependent_pbe0_with_vibrations": 5.618}, "cations": {"Al": {"anions_around": 4.22, "median_bond_angstrom": 1.815}, "Ge": {"anions_around": 4.1, "median_bond_angstrom": 1.824}}, "largest_force_left_ev_angstrom": 0.016, "structure_from_learned_potential": {"lattice_angstrom": [[11.883, 0.0, 0.0], [0.0, 11.883, 0.0], [0.0, 0.0, 11.883]], "sites_fractional": [["O", 0.273, 0.2663, 0.0011], ["O", 0.5771, 0.7145, 0.4611], ["O", 0.4884, 0.4272, 0.7691], ["N", 0.4915, 0.9877, 0.2775], ["Al", 0.4647, 0.678, 0.3645], ["O", 0.5909, 0.4715, 0.5377], ["Al", 0.5475, 0.1596, 0.5932], ["O", 0.757, 0.0681, 0.0493], ["Al", 0.4335, 0.91, 0.9524], ["O", 0.2084, 0.3238, 0.2152], ["O", 0.1598, 0.5735, 0.5323], ["O", 0.8189, 0.8429, 0.0136], ["Al", 0.2852, 0.4459, 0.2546], ["N", 0.9778, 0.214, 0.2333], ["Al", 0.5868, 0.4956, 0.6864], ["O", 0.0267, 0.0045, 0.6563], ["Al", 0.7366, 0.8767, 0.563], ["Al", 0.0679, 0.8667, 0.8985], ["Al", 0.9884, 0.8599, 0.643], ["Al", 0.4893, 0.7323, 0.5821], ["Ge", 0.3945, 0.102, 0.7841], ["Ge", 0.931, 0.3421, 0.3137], ["Al", 0.2913, 0.538, 0.4725], ["Al", 0.6379, 0.9801, 0.7298], ["O", 0.0869, 0.3637, 0.9904], ["Al", 0.8235, 0.1845, 0.5062], ["Al", 0.0339, 0.8815, 0.2057], ["O", 0.9209, 0.0113, 0.1901], ["Al", 0.3573, 0.3135, 0.4884], ["O", 0.928, 0.2063, 0.0031], ["O", 0.8999, 0.0789, 0.8421], ["Al", 0.7657, 0.1072, 0.9036], ["O", 0.2372, 0.4286, 0.7985], ["N", 0.3789, 0.0476, 0.9231], ["Ge", 0.8637, 0.1506, 0.1282], ["O", 0.0768, 0.8282, 0.5109], ["Al", 0.5427, 0.4336, 0.242], ["Al", 0.6443, 0.5837, 0.431], ["O", 0.6764, 0.22, 0.5426], ["O", 0.5362, 0.6384, 0.6893], ["O", 0.2303, 0.6671, 0.0991], ["O", 0.0502, 0.4329, 0.6426], ["Al", 0.2214, 0.7908, 0.0318], ["Al", 0.357, 0.9603, 0.5853], ["N", 0.4024, 0.7568, 0.2539], ["O", 0.8184, 0.4196, 0.9841], ["O", 0.0345, 0.3837, 0.4099], ["N", 0.297, 0.4178, 0.5915], ["O", 0.7639, 0.2659, 0.1549], ["O", 0.7002, 0.8847, 0.204], ["N", 0.9531, 0.8254, 0.799], ["Al", 0.6821, 0.3664, 0.4711], ["Ge", 0.3237, 0.7518, 0.7785], ["O", 0.0868, 0.9887, 0.314], ["O", 0.9591, 0.6071, 0.4336], ["N", 0.5357, 0.0898, 0.7278], ["O", 0.1076, 0.0023, 0.8661], ["O", 0.5472, 0.9002, 0.0563], ["N", 0.0983, 0.2118, 0.794], ["Ge", 0.9737, 0.0843, 0.3176], ["N", 0.886, 0.46, 0.2265], ["Al", 0.7626, 0.3696, 0.8414], ["Al", 0.0006, 0.3067, 0.7086], ["Ge", 0.4466, 0.8763, 0.1792], ["O", 0.2532, 0.6392, 0.7251], ["Al", 0.1642, 0.8933, 0.4027], ["Ge", 0.37, 0.3702, 0.7157], ["N", 0.449, 0.79, 0.8565], ["Al", 0.3427, 0.2452, 0.2291], ["O", 0.3624, 0.1981, 0.3745], ["O", 0.7126, 0.7265, 0.8437], ["O", 0.4515, 0.2672, 0.5868], ["O", 0.3838, 0.6526, 0.4869], ["N", 0.6147, 0.8457, 0.6564], ["O", 0.2496, 0.5766, 0.3115], ["O", 0.8741, 0.8062, 0.5587], ["Ge", 0.6398, 0.9766, 0.3174], ["O", 0.0817, 0.8551, 0.0562], ["Al", 0.1926, 0.5067, 0.6747], ["Al", 0.0398, 0.495, 0.503], ["Al", 0.146, 0.2708, 0.0902], ["Al", 0.2886, 0.1174, 0.0246], ["O", 0.6397, 0.4586, 0.1418], ["N", 0.2929, 0.9548, 0.4443], ["O", 0.7621, 0.494, 0.4393], ["Al", 0.0332, 0.1244, 0.9172], ["Al", 0.2076, 0.3048, 0.8715], ["O", 0.3357, 0.8833, 0.0714], ["Al", 0.2565, 0.7019, 0.2363], ["O", 0.597, 0.3319, 0.3414], ["N", 0.7182, 0.9006, 0.4165], ["Al", 0.9469, 0.3534, 0.9566], ["O", 0.9303, 0.8102, 0.3045], ["O", 0.1289, 0.1265, 0.0412], ["O", 0.3742, 0.8198, 0.6389], ["Al", 0.7031, 0.9241, 0.06], ["Al", 0.146, 0.0692, 0.7354], ["O", 0.7157, 0.2334, 0.8623], ["Al", 0.8503, 0.5571, 0.3382], ["O", 0.3324, 0.1183, 0.1645], ["N", 0.287, 0.0442, 0.6882], ["Ge", 0.8163, 0.8238, 0.8685], ["O", 0.4792, 0.0453, 0.5111], ["O", 0.4112, 0.3785, 0.1964], ["Ge", 0.3945, 0.0461, 0.3829], ["O", 0.6998, 0.1037, 0.286], ["Al", 0.705, 0.2454, 0.2903], ["O", 0.3388, 0.2453, 0.7929], ["O", 0.5359, 0.5548, 0.326], ["O", 0.7528, 0.6675, 0.3279], ["Al", 0.7781, 0.8096, 0.3072], ["O", 0.9078, 0.2104, 0.6302], ["O", 0.7072, 0.9647, 0.8646], ["Al", 0.5839, 0.7487, 0.7786], ["Al", 0.7748, 0.419, 0.1241], ["O", 0.9133, 0.3556, 0.8145], ["O", 0.153, 0.8014, 0.2814], ["O", 0.7132, 0.4606, 0.7442], ["Al", 0.9642, 0.7546, 0.4439], ["O", 0.3368, 0.4164, 0.3892], ["N", 0.8113, 0.2878, 0.3957], ["O", 0.207, 0.7996, 0.8818], ["O", 0.9075, 0.0748, 0.4457], ["O", 0.7735, 0.0091, 0.6451], ["Al", 0.9, 0.0756, 0.6957]]}, "structure_after_r2scan": {"lattice_angstrom": [[11.75, -0.201, 0.18], [-0.201, 11.99, -0.003], [0.18, -0.003, 11.779]], "sites_fractional": [["O", 0.2664, 0.2583, 0.0115], ["O", 0.5861, 0.7135, 0.4638], ["O", 0.4875, 0.4242, 0.7743], ["N", 0.4931, 0.9889, 0.2717], ["Al", 0.4736, 0.6778, 0.3648], ["O", 0.5955, 0.4724, 0.5433], ["Al", 0.5479, 0.1599, 0.591], ["O", 0.7474, 0.0729, 0.0509], ["Al", 0.43, 0.912, 0.9531], ["O", 0.2086, 0.3202, 0.2209], ["O", 0.1668, 0.5745, 0.537], ["O", 0.8192, 0.8474, 0.0024], ["Al", 0.2885, 0.4413, 0.2572], ["N", 0.9911, 0.2251, 0.2221], ["Al", 0.5877, 0.4988, 0.6926], ["O", 0.0206, 0.0036, 0.6555], ["Al", 0.7316, 0.8784, 0.5594], ["Al", 0.0695, 0.8634, 0.8989], ["Al", 0.9874, 0.8591, 0.639], ["Al", 0.4922, 0.7332, 0.5846], ["Ge", 0.3888, 0.101, 0.7859], ["Ge", 0.9418, 0.349, 0.3087], ["Al", 0.2972, 0.5356, 0.4743], ["Al", 0.63, 0.9785, 0.735], ["O", 0.0873, 0.3567, 0.9959], ["Al", 0.8303, 0.1894, 0.5024], ["Al", 0.0461, 0.8694, 0.2059], ["O", 0.908, 0.0254, 0.1906], ["Al", 0.365, 0.3154, 0.4875], ["O", 0.9216, 0.207, 0.9992], ["O", 0.8861, 0.0756, 0.8426], ["Al", 0.7498, 0.113, 0.9042], ["O", 0.2345, 0.4227, 0.8025], ["N", 0.3692, 0.0444, 0.9258], ["Ge", 0.856, 0.1529, 0.1276], ["O", 0.0738, 0.8313, 0.5068], ["Al", 0.546, 0.4334, 0.2457], ["Al", 0.6492, 0.5831, 0.4337], ["O", 0.6812, 0.2238, 0.5439], ["O", 0.5321, 0.6374, 0.6931], ["O", 0.2284, 0.6627, 0.0998], ["O", 0.0514, 0.4308, 0.6412], ["Al", 0.2213, 0.784, 0.0311], ["Al", 0.3572, 0.9621, 0.583], ["N", 0.4088, 0.751, 0.2539], ["O", 0.8245, 0.4243, 0.9836], ["O", 0.044, 0.3937, 0.4053], ["N", 0.3011, 0.4166, 0.5933], ["O", 0.7664, 0.2705, 0.1583], ["O", 0.7009, 0.8864, 0.1942], ["N", 0.9623, 0.81, 0.7943], ["Al", 0.6879, 0.3696, 0.4753], ["Ge", 0.3219, 0.7524, 0.7773], ["O", 0.0882, 0.987, 0.3005], ["O", 0.9652, 0.6113, 0.4336], ["N", 0.5302, 0.087, 0.7243], ["O", 0.0966, 0.0, 0.8643], ["O", 0.543, 0.8977, 0.0539], ["N", 0.0939, 0.2087, 0.7958], ["Ge", 0.9832, 0.0916, 0.3047], ["N", 0.8963, 0.4648, 0.2227], ["Al", 0.7635, 0.3761, 0.8438], ["Al", 0.0034, 0.3035, 0.7083], ["Ge", 0.4465, 0.8739, 0.1791], ["O", 0.2529, 0.6338, 0.7343], ["Al", 0.1646, 0.8976, 0.3979], ["Ge", 0.3683, 0.3667, 0.7186], ["N", 0.4448, 0.7906, 0.8589], ["Al", 0.3406, 0.2436, 0.2233], ["O", 0.3671, 0.2021, 0.3714], ["O", 0.7085, 0.7183, 0.843], ["O", 0.4524, 0.2656, 0.5877], ["O", 0.3894, 0.6522, 0.4893], ["N", 0.6102, 0.8441, 0.6587], ["O", 0.2526, 0.571, 0.3122], ["O", 0.8683, 0.8075, 0.5584], ["Ge", 0.642, 0.9763, 0.3118], ["O", 0.0806, 0.8468, 0.0566], ["Al", 0.1946, 0.5032, 0.6784], ["Al", 0.0438, 0.5002, 0.5035], ["Al", 0.1286, 0.261, 0.1049], ["Al", 0.2769, 0.1112, 0.0301], ["O", 0.6468, 0.4623, 0.1445], ["N", 0.2915, 0.9614, 0.4426], ["O", 0.7678, 0.4971, 0.4381], ["Al", 0.0228, 0.1197, 0.9177], ["Al", 0.204, 0.3017, 0.8827], ["O", 0.3312, 0.8795, 0.0768], ["Al", 0.2603, 0.6954, 0.2371], ["O", 0.6001, 0.3352, 0.3466], ["N", 0.7199, 0.9017, 0.41], ["Al", 0.9486, 0.3514, 0.9543], ["O", 0.9326, 0.811, 0.2987], ["O", 0.1158, 0.1182, 0.0433], ["O", 0.3715, 0.8207, 0.6368], ["Al", 0.6974, 0.9279, 0.0426], ["Al", 0.1411, 0.0698, 0.7338], ["O", 0.7106, 0.2412, 0.865], ["Al", 0.8584, 0.5612, 0.3346], ["O", 0.3221, 0.112, 0.1707], ["N", 0.2831, 0.0428, 0.6873], ["Ge", 0.8279, 0.7967, 0.8662], ["O", 0.4822, 0.0487, 0.5046], ["O", 0.4155, 0.3763, 0.1941], ["Ge", 0.3966, 0.0521, 0.3769], ["O", 0.6981, 0.1089, 0.2946], ["Al", 0.7068, 0.2486, 0.2959], ["O", 0.3352, 0.2425, 0.7981], ["O", 0.5419, 0.555, 0.3285], ["O", 0.7607, 0.6692, 0.3256], ["Al", 0.7776, 0.8118, 0.2975], ["O", 0.9096, 0.2086, 0.6298], ["O", 0.6766, 0.976, 0.8783], ["Al", 0.5793, 0.7482, 0.782], ["Al", 0.7815, 0.4231, 0.1256], ["O", 0.9143, 0.3566, 0.8123], ["O", 0.1591, 0.7988, 0.2815], ["O", 0.7151, 0.4706, 0.7515], ["Al", 0.9586, 0.757, 0.4412], ["O", 0.3464, 0.4187, 0.3897], ["N", 0.8187, 0.2939, 0.3942], ["O", 0.2065, 0.8004, 0.881], ["O", 0.9197, 0.0879, 0.4383], ["O", 0.7681, 0.0072, 0.646], ["Al", 0.8945, 0.0748, 0.6952]]}, "run_times": ["r²SCAN and HSE06 on the channel's crystal in our DFT code (4 atoms): 11 s on 16 vCPUs (Intel Xeon).", "melt, quench and vibrations of the glass with PET-MAD, 6 runs (125 atoms): 2,098 to 2,444 s each on 4 vCPUs (AMD EPYC).", "r²SCAN relaxation of the glass in our DFT code, 6 runs (125 atoms): 81 to 798 s each on 16 vCPUs (AMD EPYC, Intel Xeon).", "levels of the glass in our DFT code, once with HSE06 and twice with dielectric-dependent PBE0, 6 runs (125 atoms): 201 to 594 s each on 16 vCPUs (AMD EPYC, Intel Xeon).", "melt and quench of the insulator on the channel with PET-MAD, 10 runs (311 atoms): 897 to 3,128 s each on 16 vCPUs (AMD EPYC, Intel Xeon).", "r²SCAN relaxation of the stack in our DFT code, 10 runs (401 atoms): 257 to 1,066 s each on 16 vCPUs (AMD EPYC, Intel Xeon)."]}